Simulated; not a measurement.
{"formula": "TlPb2LaSe4", "space_group": "P2/m", "property": "band gap", "method": {"name": "HSE06, without phonons or spin–orbit coupling, but for the values that name the coupling", "program": "dft", "known_error": "In our tests on 56 compounds of Tl, Pb or Bi, HSE06 without spin–orbit coupling missed the measured gap by 0.5 eV on average, and was usually too wide."}, "notes": ["The change that spin–orbit coupling makes to the gap is from HSE06 made self-consistent with it.", "The gap with the coupling is the one to compare with measurement.", "In our tests on 16 gaps under 4 eV, HSE06 with the coupling was 0.2 eV narrower than measured on average, and it can be 1 eV narrower in an ionic crystal.", "Coordinates of k are in the reciprocal axes of the conventional cell.", "The remaining notes are on the crystal's structure and ground state.", "The ground state's two gaps alone don't show whether spin–orbit coupling has inverted the bands."], "caution": "Some of these results are doubtful; see the notes after them.", "values": {"band_gap_eV": 1.16, "gap_type": "indirect", "valence_top_at": "Γ", "conduction_bottom_at": "zone-boundary point k = (0.5, 0, 0)", "least_direct_gap_eV": 1.2, "least_direct_gap_at": "Γ", "band_gap_with_spin_orbit_eV": 0.63, "least_direct_gap_with_spin_orbit_eV": 0.74}, "structure": {"cell": {"a": 7.535, "b": 4.383, "c": 7.629, "beta": 108.77}, "sites": [["Tl", "1a", 0, 0, 0], ["Pb", "1e", 0.5, 0.5, 0], ["Pb", "1g", 0.5, 0, 0.5], ["La", "1f", 0, 0.5, 0.5], ["Se", "2m", 0.2463, 0, 0.7371], ["Se", "2n", 0.2545, 0.5, 0.2677]], "relaxed_in": "r²SCAN+rVV10", "starting_structure": "a calculated one from the Alexandria database"}, "ground_state": {"method": "r²SCAN+rVV10", "program": "dft", "energy_above_hull_meV_per_atom": 46, "band_gap_eV": 0.97, "band_gap_with_spin_orbit_eV": 0.46, "magnetic_order": "none"}, "notes_on_the_results": {"notes": ["In so narrow a gap the coupling may have inverted the bands, which this calculation doesn't check."]}, "run_times": {"this_property": ["HSE06 single point with band energies, 3 runs (8 atoms): from 20 s (30 k-points, bands at 6 k-points) to 33 s (54 k-points, bands at 5 k-points) on 16 vCPUs (Intel Xeon), summing to 85 s.", "HSE06+SOC single point with band energies (8 atoms, 45 k-points, bands at 1 k-point): 1.9 min on 32 vCPUs (Intel Xeon).", "Together these used 85 vCPU-minutes."]}}